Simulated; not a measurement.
{"formula": "MgZn2Fe3O8", "space_group": "R-3m", "property": "Bader charges", "method": {"name": "r²SCAN+U (U = 2.5 eV on Fe), with Bader's analysis of the density", "program": "our DFT code", "known_error": "In our tests on over 100 crystals, our DFT code's and VASP's mean charges of an element differed by 0.01 e in the median, and by about 0.3 e at most, in perchlorates, where our DFT code's match a calculation with all the electrons."}, "notes": ["A Bader charge is not an oxidation state: in a salt it's usually smaller, and in an alloy it also counts how the atoms share the space.", "Our own script averages the atoms' charges, and gives any maximum of the density on a bond between two like atoms of a non-metal or metalloid to those atoms.", "Electrons between the atoms, as in an electride, count as an atom's unless the density has a maximum there.", "The remaining notes are on the crystal's structure and ground state.", "r²SCAN+U can choose the wrong magnetic order, or give one to a crystal that really has none."], "caution": "The crystal's structure or ground state is in some doubt; see the notes after the results.", "values": {"mean_charges_e": {"Mg": 1.75, "Zn": 1.35, "Fe": 1.93, "O": -1.28}, "mean_basin_volumes_Å3": {"Mg": 4.4, "Zn": 10.7, "Fe": 7.3, "O": 12.6}}, "structure": {"cell": {"a": 5.941, "c": 14.58}, "sites": [["Mg", "3a", 0, 0, 0], ["Zn", "6c", 0, 0, 0.3797], ["Fe", "9d", 0.5, 0, 0.5], ["O", "6c", 0, 0, 0.2429], ["O", "18h", 0.1534, 0.8466, 0.0907]], "relaxed_in": "r²SCAN+U (U = 2.5 eV on Fe)", "starting_structure": "a guess, made by putting other elements into another crystal's structure, and relaxing or resizing it with learned potentials"}, "ground_state": {"method": "r²SCAN+U", "program": "our DFT code", "energy_above_hull_meV_per_atom": 26, "magnetic_order": "antiferromagnetic"}, "notes_on_the_results": {"notes": ["The remaining notes are on the crystal's structure and ground state.", "The ground state's Fermi level lies about 0.2 eV below a gap of about 1.5 eV, with 2 holes between them for every 28 atoms.", "The crystal comes out as a metal with its U, which suits insulators: a U favours moments, and an order of charges or orbitals that would open a gap can be missed."]}, "run_times": {"this_property": ["Our DFT code, r²SCAN+U single point with Bader charges (28 atoms, 392 k-points, spin-polarised): 75 s on 16 vCPUs (AMD EPYC)."]}}